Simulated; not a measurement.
{"material": "ScCu on Si(001)", "family": "metallic compounds on silicon and germanium", "design": {"semiconductor": "Si", "face": "(001)", "contact": "ScCu"}, "name": "ScCu on Si(001)", "semiconductor": "Si", "semiconductor_face": "(001)", "contact": "ScCu", "contact_structure": "relaxed from COD 1523972", "contact_space_group": "Pm-3m", "spin": "none, so any magnetic order is left out", "terminating_element": null, "segregated_element": null, "method": "Periodic cells of alternating semiconductor and contact, each with two interfaces and its own orientation of the contact, which takes the strain. The learned potential PET-MAD chose each cell's endings and arrangement. Our DFT code then relaxed all but the semiconductor's middle in r²SCAN (PAW, 480 eV). A barrier joins r²SCAN's Fermi level to the bulk's HSE06 band edges through the electrostatic potential in that middle, with spin–orbit coupling in the valence edge. It and the interface energy are means of the cell's two interfaces. The interface energy is against the bulk semiconductor and the strained contact, whose strain energy is the learned potential's, at the chemical potentials given, which are in the middle of any range that is left free, and against the pure element for any added atoms. That with no reservoir has each cell at the potentials that favour it least, of those that the two crystals allow. A relaxation has settled once its forces are under 0.12 eV/Å and the next step promises under 0.03 eV, or once they are under 0.35 eV/Å and two steps have gained under 0.03 eV.", "check_against_measurements": {"summary": "This method failed its comparison with measurements on such contacts. Against published barriers of 12 compound contacts on Si and Ge, half of them sputtered nitrides and most with one reading, it was 0.30 eV off (root mean square). The difference between two contacts was 0.36 eV off, which is worse than the 0.26 eV of predicting none, and had the right sign in only 7 of 18 pairs that differ by 0.2 eV or more. Three of the nitrides, including the worst miss, had an amorphous layer at the interface, which the calculation lacks, but it fails without them too. SiGe and interface energies are unchecked. So these values are this method's, and aren't known to be a real contact's.", "properties": {}}, "notes": ["every interface is clean and at 0 K; the search lets the outer 3 to 4 Å of each crystal mix, which for a reactive metal can take up most or all of the contact, as that may be only 11 Å thick", "the search is short and can miss the lowest arrangement, and the barriers have no image lowering or band bending", "the k-mesh is shifted to leave out the zone's centre, so states at a band's very edge aren't sampled; a negative barrier means that the Fermi level lies in the band, and its size is rough", "VASP supplied the band edges' small steps from the k-mesh to the true extrema, and the spin–orbit shift"], "caution": "Some of these results are doubtful; see the notes after them.", "electron_barrier_eV": 0.14, "hole_barrier_eV": 0.98, "hse06_band_gap_eV": 1.12, "interface_energy_J_per_m2": -0.91, "interface_energy_with_no_reservoir_J_per_m2": -0.7, "values_are": "means over the cells", "cells_without_a_result": 0, "barrier_standard_error_eV": 0.08, "barrier_standard_error_is": "from the 0.14 eV by which such a contact's cells usually scatter", "chemical_potentials_against_the_elements_eV": {"Si": 0.0, "Sc": -0.29, "Cu": -0.29}, "cells": [{"contact_face": "(100)", "contact_strains_percent": [6.3, 6.3], "area_angstrom2": 59.2, "formula": "Cu20Sc27Si67", "electron_barrier_eV": 0.1, "hole_barrier_eV": 1.02, "interface_energy_J_per_m2": -1.18, "rough_electron_barriers_at_the_semiconductors_upper_and_lower_faces_from_the_field_in_its_middle_eV": [-0.02, 0.22], "depth_of_the_deepest_atom_whose_bonding_differs_from_the_bulks_angstrom": 4.0, "k_mesh": [4, 4, 1], "largest_force_eV_per_angstrom": 0.091, "relaxation_settled": true, "thickest_mixed_layer_angstrom": 4.2, "contact_atoms": 47, "contact_atoms_over_3.6_angstrom_from_the_semiconductors": 14, "structure_from_the_learned_potential": {"lattice_angstrom": [[7.693, 0.0, 0.0], [0.0, 7.693, 0.0], [2.088, -0.286, 35.408]], "species": ["Sc", "Sc", "Sc", "Sc", "Sc", "Cu", "Cu", "Cu", "Cu", "Cu", "Si", "Si", "Si", "Sc", "Sc", "Sc", "Sc", "Si", "Si", "Si", "Si", "Si", "Si", "Si", "Si", "Sc", "Sc", "Si", "Si", "Si", "Si", "Si", "Si", "Si", "Si", "Si", "Si", "Si", "Si", "Si", "Si", "Si", "Si", "Si", "Si", "Si", "Si", "Si", "Si", "Si", "Si", "Si", "Si", "Si", "Si", "Si", "Si", "Si", "Si", "Si", "Si", "Si", "Si", "Si", "Si", "Si", "Si", "Si", "Si", "Si", "Si", "Si", "Si", "Si", "Si", "Sc", "Sc", "Si", "Si", "Si", "Si", "Sc", "Sc", "Sc", "Sc", "Si", "Si", "Si", "Cu", "Si", "Cu", "Cu", "Cu", "Cu", "Sc", "Sc", "Sc", "Sc", "Sc", "Cu", "Cu", "Cu", "Cu", "Cu", "Sc", "Sc", "Sc", "Sc", "Sc", "Cu", "Cu", "Cu", "Cu", "Cu"], "cartesian_positions_angstrom": [[-0.038, 3.02, -16.02], [6.084, 6.278, -15.212], [4.445, 1.459, -15.214], [1.686, -0.196, -15.086], [3.24, 4.775, -15.163], [7.164, 1.124, -14.262], [0.539, 4.964, -14.255], [5.769, 3.579, -14.219], [1.94, 2.566, -14.267], [3.922, 6.981, -13.568], [-0.015, 6.888, -13.045], [7.701, 3.057, -13.012], [3.843, 3.071, -12.98], [1.97, 4.936, -11.857], [5.791, 4.982, -11.847], [5.753, 1.218, -11.875], [1.861, 1.129, -11.891], [3.856, 6.93, -11.282], [0.016, 6.772, -10.779], [0.017, 3.128, -10.654], [3.857, 3.141, -10.645], [5.659, 6.898, -9.766], [2.06, 6.889, -9.762], [1.94, 3.072, -9.276], [5.783, 3.081, -9.278], [3.86, 0.997, -8.864], [0.008, 0.984, -8.839], [1.926, 6.864, -7.403], [5.771, 6.863, -7.404], [1.926, 4.433, -7.36], [5.775, 4.433, -7.357], [3.849, 3.878, -6.12], [3.848, -0.044, -6.184], [0.004, 3.877, -6.12], [0.0, -0.036, -6.184], [3.846, 5.77, -4.76], [3.846, 1.923, -4.76], [0.0, 5.77, -4.76], [0.0, 1.923, -4.76], [5.77, 1.923, -3.4], [5.77, 5.77, -3.4], [1.923, 1.923, -3.4], [1.923, 5.77, -3.4], [5.77, 3.846, -2.04], [5.77, 7.693, -2.04], [1.923, 3.846, -2.04], [1.923, 7.693, -2.04], [0.0, 0.0, -0.68], [0.0, 3.846, -0.68], [3.846, 0.0, -0.68], [3.846, 3.846, -0.68], [0.0, 1.923, 0.68], [0.0, 5.77, 0.68], [3.846, 1.923, 0.68], [3.846, 5.77, 0.68], [1.923, 5.77, 2.04], [1.923, 1.923, 2.04], [5.77, 5.77, 2.04], [5.77, 1.923, 2.04], [1.923, 7.693, 3.4], [1.923, 3.846, 3.4], [5.77, 7.693, 3.4], [5.77, 3.846, 3.4], [3.846, 3.846, 4.76], [3.846, 0.0, 4.76], [0.0, 3.846, 4.76], [0.0, 0.0, 4.76], [3.9, 5.759, 6.114], [3.882, 1.933, 6.112], [7.688, 5.797, 6.116], [7.682, 1.898, 6.106], [1.956, 5.835, 7.449], [1.938, 1.874, 7.454], [5.781, 1.913, 7.564], [5.786, 5.742, 7.584], [7.657, 7.689, 8.415], [3.903, 3.839, 8.441], [1.193, 3.863, 8.461], [6.664, 3.796, 8.818], [4.974, 7.671, 8.797], [2.664, 0.012, 8.793], [1.573, 2.107, 10.509], [5.826, 1.992, 10.696], [1.687, 5.646, 10.485], [5.821, 5.624, 10.657], [3.891, 7.59, 11.03], [7.594, 7.638, 11.208], [3.748, 3.927, 11.2], [3.611, 1.852, 12.173], [7.437, 3.742, 12.341], [1.919, 0.109, 12.3], [5.736, 7.464, 12.726], [3.41, 5.875, 12.542], [5.519, 2.243, 13.494], [2.282, 3.621, 13.515], [7.847, 1.355, 13.748], [0.47, 6.063, 13.687], [5.264, 4.76, 13.881], [3.65, 0.269, 14.277], [1.441, 0.181, 15.849], [6.111, 7.024, 15.393], [2.963, 5.573, 15.423], [-0.317, 3.646, 15.101], [4.859, 2.258, 15.751], [7.003, 1.424, 17.025], [3.814, -0.041, 17.284], [0.614, 5.656, 16.939], [5.185, 4.606, 16.995], [2.314, 2.87, 16.443], [1.325, 0.213, 18.541], [6.167, 6.69, 18.494], [2.92, 5.23, 18.554], [-0.419, 3.68, 18.641], [4.663, 2.36, 18.479]]}, "structure_relaxed_in_r2scan": {"lattice_angstrom": [[7.693, 0.0, 0.0], [0.0, 7.693, 0.0], [2.098, -0.239, 35.469]], "species": ["Sc", "Sc", "Sc", "Sc", "Sc", "Cu", "Cu", "Cu", "Cu", "Cu", "Si", "Si", "Si", "Sc", "Sc", "Sc", "Sc", "Si", "Si", "Si", "Si", "Si", "Si", "Si", "Si", "Sc", "Sc", "Si", "Si", "Si", "Si", "Si", "Si", "Si", "Si", "Si", "Si", "Si", "Si", "Si", "Si", "Si", "Si", "Si", "Si", "Si", "Si", "Si", "Si", "Si", "Si", "Si", "Si", "Si", "Si", "Si", "Si", "Si", "Si", "Si", "Si", "Si", "Si", "Si", "Si", "Si", "Si", "Si", "Si", "Si", "Si", "Si", "Si", "Si", "Si", "Sc", "Sc", "Si", "Si", "Si", "Si", "Sc", "Sc", "Sc", "Sc", "Si", "Si", "Si", "Cu", "Si", "Cu", "Cu", "Cu", "Cu", "Sc", "Sc", "Sc", "Sc", "Sc", "Cu", "Cu", "Cu", "Cu", "Cu", "Sc", "Sc", "Sc", "Sc", "Sc", "Cu", "Cu", "Cu", "Cu", "Cu"], "cartesian_positions_angstrom": [[-0.03, 3.015, -15.995], [6.109, 6.276, -15.238], [4.454, 1.473, -15.227], [1.641, -0.163, -15.146], [3.22, 4.778, -15.203], [7.117, 1.105, -14.259], [0.544, 4.976, -14.258], [5.758, 3.608, -14.229], [1.951, 2.587, -14.247], [3.914, 6.993, -13.589], [0.006, 6.9, -13.057], [7.687, 3.046, -13.056], [3.85, 3.104, -13.004], [1.945, 4.903, -11.843], [5.816, 4.96, -11.818], [5.748, 1.212, -11.841], [1.866, 1.107, -11.866], [3.851, 6.898, -11.313], [0.021, 6.713, -10.788], [0.018, 3.098, -10.71], [3.845, 3.128, -10.675], [5.668, 6.875, -9.765], [2.066, 6.847, -9.762], [1.927, 3.066, -9.309], [5.786, 3.083, -9.327], [3.852, 0.968, -8.92], [0.024, 0.953, -8.878], [1.919, 6.87, -7.414], [5.772, 6.85, -7.419], [1.916, 4.447, -7.387], [5.772, 4.428, -7.384], [3.841, 3.876, -6.13], [3.847, -0.054, -6.18], [0.0, 3.874, -6.125], [-0.006, -0.035, -6.168], [3.846, 5.77, -4.76], [3.846, 1.923, -4.76], [0.0, 5.77, -4.76], [0.0, 1.923, -4.76], [5.77, 1.923, -3.4], [5.77, 5.77, -3.4], [1.923, 1.923, -3.4], [1.923, 5.77, -3.4], [5.77, 3.846, -2.04], [5.77, 7.693, -2.04], [1.923, 3.846, -2.04], [1.923, 7.693, -2.04], [0.0, 0.0, -0.68], [0.0, 3.846, -0.68], [3.846, 0.0, -0.68], [3.846, 3.846, -0.68], [0.0, 1.923, 0.68], [0.0, 5.77, 0.68], [3.846, 1.923, 0.68], [3.846, 5.77, 0.68], [1.923, 5.77, 2.04], [1.923, 1.923, 2.04], [5.77, 5.77, 2.04], [5.77, 1.923, 2.04], [1.923, 7.693, 3.4], [1.923, 3.846, 3.4], [5.77, 7.693, 3.4], [5.77, 3.846, 3.4], [3.846, 3.846, 4.76], [3.846, 0.0, 4.76], [0.0, 3.846, 4.76], [0.0, 0.0, 4.76], [3.917, 5.771, 6.121], [3.887, 1.92, 6.112], [7.686, 5.778, 6.132], [7.67, 1.915, 6.105], [1.969, 5.869, 7.475], [1.937, 1.878, 7.459], [5.786, 1.914, 7.604], [5.796, 5.714, 7.655], [7.669, 7.698, 8.433], [3.931, 3.822, 8.469], [1.225, 3.891, 8.455], [6.73, 3.717, 8.911], [4.968, 7.671, 8.835], [2.677, 0.052, 8.838], [1.53, 2.145, 10.526], [5.829, 1.952, 10.725], [1.724, 5.665, 10.455], [5.852, 5.611, 10.644], [3.904, 7.542, 11.095], [7.603, 7.613, 11.232], [3.763, 3.912, 11.218], [3.635, 1.831, 12.194], [7.449, 3.731, 12.35], [1.931, 0.112, 12.328], [5.755, 7.436, 12.754], [3.389, 5.826, 12.569], [5.507, 2.225, 13.587], [2.306, 3.553, 13.568], [7.825, 1.323, 13.76], [0.524, 6.033, 13.72], [5.278, 4.767, 13.897], [3.662, 0.237, 14.301], [1.412, 0.187, 15.86], [6.165, 7.036, 15.377], [2.924, 5.574, 15.444], [-0.275, 3.652, 15.081], [4.772, 2.286, 15.802], [6.968, 1.462, 17.035], [3.766, -0.008, 17.293], [0.593, 5.652, 16.974], [5.148, 4.632, 17.026], [2.267, 2.886, 16.528], [1.306, 0.268, 18.569], [6.183, 6.74, 18.525], [2.884, 5.264, 18.622], [-0.42, 3.69, 18.698], [4.681, 2.385, 18.525]]}}, {"contact_face": "(110)", "contact_strains_percent": [2.9, -3.0], "area_angstrom2": 88.8, "formula": "Cu32Sc39Si108", "electron_barrier_eV": 0.17, "hole_barrier_eV": 0.95, "interface_energy_J_per_m2": -0.6, "depth_of_the_deepest_atom_whose_bonding_differs_from_the_bulks_angstrom": 4.2, "k_mesh": [6, 2, 1], "largest_force_eV_per_angstrom": 0.101, "relaxation_settled": true, "thickest_mixed_layer_angstrom": 3.3, "contact_atoms": 71, "contact_atoms_over_3.6_angstrom_from_the_semiconductors": 25, "structure_from_the_learned_potential": {"lattice_angstrom": [[3.846, 3.846, 0.0], [-11.539, 11.539, 0.0], [-1.065, 1.02, 37.32]], "species": ["Cu", "Cu", "Sc", "Cu", "Cu", "Cu", "Cu", "Sc", "Sc", "Sc", "Sc", "Sc", "Si", "Si", "Cu", "Si", "Sc", "Sc", "Sc", "Cu", "Cu", "Si", "Si", "Sc", "Cu", "Sc", "Si", "Sc", "Sc", "Sc", "Si", "Si", "Si", "Si", "Si", "Si", "Si", "Si", "Si", "Si", "Si", "Si", "Si", "Si", "Si", "Si", "Si", "Si", "Si", "Si", "Si", "Si", "Si", "Si", "Si", "Si", "Si", "Si", "Si", "Si", "Si", "Si", "Si", "Si", "Si", "Si", "Si", "Si", "Si", "Si", "Si", "Si", "Si", "Si", "Si", "Si", "Si", "Si", "Si", "Si", "Si", "Si", "Si", "Si", "Si", "Si", "Si", "Si", "Si", "Si", "Si", "Si", "Si", "Si", "Si", "Si", "Si", "Si", "Si", "Si", "Si", "Si", "Si", "Si", "Si", "Si", "Si", "Si", "Si", "Si", "Si", "Si", "Si", "Si", "Si", "Si", "Si", "Si", "Si", "Si", "Si", "Si", "Si", "Sc", "Si", "Si", "Sc", "Si", "Sc", "Sc", "Si", "Si", "Si", "Sc", "Cu", "Sc", "Cu", "Cu", "Sc", "Si", "Si", "Cu", "Si", "Sc", "Sc", "Sc", "Sc", "Cu", "Sc", "Sc", "Cu", "Cu", "Cu", "Cu", "Cu", "Sc", "Sc", "Sc", "Sc", "Sc", "Sc", "Cu", "Cu", "Cu", "Cu", "Cu", "Cu", "Sc", "Sc", "Sc", "Sc", "Sc", "Sc", "Cu", "Cu", "Cu", "Cu", "Cu", "Cu"], "cartesian_positions_angstrom": [[-9.303, 11.541, -17.25], [-3.274, 6.004, -16.812], [-0.996, 7.488, -17.289], [0.271, 4.662, -17.178], [2.84, 4.143, -17.281], [-2.354, 9.602, -16.618], [-5.85, 11.07, -16.331], [-8.066, 9.41, -16.31], [-4.997, 8.219, -16.603], [0.904, 2.057, -16.379], [-1.977, 2.978, -16.205], [-7.42, 13.575, -16.006], [1.945, 4.238, -15.088], [-9.295, 11.59, -14.967], [-6.299, 9.324, -14.487], [-2.678, 7.746, -15.05], [-4.045, 5.086, -14.402], [-0.7, 5.636, -14.886], [-3.701, 10.59, -14.391], [0.183, 0.484, -13.97], [0.028, 3.197, -14.0], [-7.045, 11.464, -14.01], [-4.857, 7.688, -13.748], [-9.261, 13.586, -12.959], [-1.829, 4.496, -12.849], [-9.382, 9.72, -12.922], [-1.95, 6.987, -12.825], [-1.849, 1.767, -12.632], [-5.777, 5.84, -11.876], [-5.773, 9.624, -11.961], [-11.316, 11.599, -11.693], [0.124, 3.753, -11.688], [0.126, 7.678, -11.713], [-3.888, 11.554, -11.673], [-7.708, 11.615, -11.619], [-3.801, 7.671, -11.474], [0.054, 1.902, -10.223], [0.052, 5.719, -10.318], [-7.688, 13.549, -10.273], [-7.819, 9.644, -10.216], [-3.79, 5.689, -10.13], [-3.868, 9.721, -10.042], [-1.899, 1.905, -8.885], [-1.834, 5.746, -8.868], [1.952, 1.954, -8.85], [-5.862, 9.619, -8.823], [-5.834, 13.495, -8.82], [-1.888, 9.608, -8.774], [-1.893, 3.821, -7.508], [1.931, 3.86, -7.489], [-9.62, 11.577, -7.483], [-1.906, 7.654, -7.476], [-5.779, 7.701, -7.459], [-5.797, 11.56, -7.483], [-7.712, 7.693, -6.121], [-7.708, 11.541, -6.114], [-3.82, 3.846, -6.13], [-3.838, 7.691, -6.12], [-11.542, 11.547, -6.121], [0.012, 3.843, -6.124], [-7.693, 9.616, -4.76], [-7.693, 13.462, -4.76], [-3.846, 5.77, -4.76], [-3.846, 9.616, -4.76], [0.0, 1.923, -4.76], [0.0, 5.77, -4.76], [-5.77, 5.77, -3.4], [-5.77, 9.616, -3.4], [-1.923, 1.923, -3.4], [-1.923, 5.77, -3.4], [-9.616, 9.616, -3.4], [-9.616, 13.462, -3.4], [-5.77, 7.693, -2.04], [-5.77, 11.539, -2.04], [-1.923, 3.846, -2.04], [-1.923, 7.693, -2.04], [-9.616, 11.539, -2.04], [1.923, 3.846, -2.04], [-3.846, 3.846, -0.68], [-3.846, 7.693, -0.68], [-11.539, 11.539, -0.68], [0.0, 3.846, -0.68], [-7.693, 7.693, -0.68], [-7.693, 11.539, -0.68], [-3.846, 5.77, 0.68], [-3.846, 9.616, 0.68], [0.0, 1.923, 0.68], [0.0, 5.77, 0.68], [-7.693, 9.616, 0.68], [-7.693, 13.462, 0.68], [-1.923, 1.923, 2.04], [-1.923, 5.77, 2.04], [-9.616, 9.616, 2.04], [-9.616, 13.462, 2.04], [-5.77, 5.77, 2.04], [-5.77, 9.616, 2.04], [-1.923, 3.846, 3.4], [-1.923, 7.693, 3.4], [-9.616, 11.539, 3.4], [1.923, 3.846, 3.4], [-5.77, 7.693, 3.4], [-5.77, 11.539, 3.4], [-11.539, 11.539, 4.76], [0.0, 3.846, 4.76], [-7.693, 7.693, 4.76], [-7.693, 11.539, 4.76], [-3.846, 3.846, 4.76], [-3.846, 7.693, 4.76], [0.031, 1.94, 6.103], [-0.011, 5.757, 6.048], [-7.722, 9.609, 6.146], [-7.617, 13.464, 6.157], [-3.932, 5.764, 6.092], [-3.873, 9.623, 6.162], [-1.947, 1.94, 7.382], [-9.565, 13.545, 7.45], [-1.959, 5.686, 7.311], [-5.841, 9.552, 7.513], [-1.945, 9.534, 7.57], [-9.574, 9.607, 7.618], [1.944, 3.932, 8.852], [-2.043, 3.888, 8.758], [-9.559, 11.669, 8.898], [-4.035, 9.051, 9.308], [-1.936, 7.423, 8.788], [-5.797, 11.427, 9.01], [-0.109, 2.289, 9.391], [-5.995, 7.309, 9.82], [-3.985, 5.482, 9.719], [0.117, 5.738, 10.006], [-7.703, 15.181, 10.228], [-7.739, 11.672, 10.544], [-4.247, 11.259, 10.985], [-9.47, 9.662, 10.735], [-1.84, 4.151, 11.063], [-6.317, 9.467, 11.724], [-9.998, 12.823, 11.273], [-2.12, 6.896, 11.055], [-2.463, 9.366, 12.007], [-4.448, 7.505, 11.807], [0.356, 3.371, 11.893], [-7.858, 13.623, 11.91], [-3.994, 3.89, 12.078], [-0.591, 0.788, 12.85], [-0.024, 5.474, 13.441], [-3.056, 6.041, 13.545], [-5.131, 11.846, 13.662], [-4.2, 9.023, 13.936], [-8.553, 11.559, 13.463], [-5.978, 7.142, 14.501], [1.792, 2.463, 13.569], [-6.915, 9.701, 14.376], [-1.816, 3.312, 13.33], [-1.244, 8.135, 14.201], [-6.958, 13.845, 14.087], [-8.66, 14.062, 16.061], [-9.248, 10.169, 16.349], [-0.104, 3.119, 15.295], [-2.591, 8.244, 16.398], [-3.038, 3.616, 15.872], [-5.263, 9.827, 16.315], [-10.684, 12.228, 15.258], [-6.976, 11.814, 15.965], [1.993, 4.972, 15.256], [-4.191, 5.982, 16.085], [-1.454, 5.891, 15.845], [-3.795, 12.042, 16.297], [-8.315, 12.156, 18.501], [-5.181, 11.808, 18.867], [-0.189, 1.242, 17.88], [-2.874, 5.838, 18.44], [0.363, 4.912, 17.797], [-5.919, 7.159, 18.11], [-6.852, 14.279, 18.821], [-7.054, 9.774, 18.25], [1.968, 2.988, 18.739], [-0.554, 7.416, 18.156], [-1.859, 3.366, 18.587], [-4.229, 9.156, 18.699]]}, "structure_relaxed_in_r2scan": {"lattice_angstrom": [[3.846, 3.846, 0.0], [-11.539, 11.539, 0.0], [-1.099, 1.023, 37.302]], "species": ["Cu", "Cu", "Sc", "Cu", "Cu", "Cu", "Cu", "Sc", "Sc", "Sc", "Sc", "Sc", "Si", "Si", "Cu", "Si", "Sc", "Sc", "Sc", "Cu", "Cu", "Si", "Si", "Sc", "Cu", "Sc", "Si", "Sc", "Sc", "Sc", "Si", "Si", "Si", "Si", "Si", "Si", "Si", "Si", "Si", "Si", "Si", "Si", "Si", "Si", "Si", "Si", "Si", "Si", "Si", "Si", "Si", "Si", "Si", "Si", "Si", "Si", "Si", "Si", "Si", "Si", "Si", "Si", "Si", "Si", "Si", "Si", "Si", "Si", "Si", "Si", "Si", "Si", "Si", "Si", "Si", "Si", "Si", "Si", "Si", "Si", "Si", "Si", "Si", "Si", "Si", "Si", "Si", "Si", "Si", "Si", "Si", "Si", "Si", "Si", "Si", "Si", "Si", "Si", "Si", "Si", "Si", "Si", "Si", "Si", "Si", "Si", "Si", "Si", "Si", "Si", "Si", "Si", "Si", "Si", "Si", "Si", "Si", "Si", "Si", "Si", "Si", "Si", "Si", "Sc", "Si", "Si", "Sc", "Si", "Sc", "Sc", "Si", "Si", "Si", "Sc", "Cu", "Sc", "Cu", "Cu", "Sc", "Si", "Si", "Cu", "Si", "Sc", "Sc", "Sc", "Sc", "Cu", "Sc", "Sc", "Cu", "Cu", "Cu", "Cu", "Cu", "Sc", "Sc", "Sc", "Sc", "Sc", "Sc", "Cu", "Cu", "Cu", "Cu", "Cu", "Cu", "Sc", "Sc", "Sc", "Sc", "Sc", "Sc", "Cu", "Cu", "Cu", "Cu", "Cu", "Cu"], "cartesian_positions_angstrom": [[-9.3, 11.526, -17.249], [-3.291, 5.997, -16.792], [-1.033, 7.494, -17.256], [0.273, 4.651, -17.176], [2.858, 4.154, -17.265], [-2.36, 9.619, -16.576], [-5.826, 11.045, -16.278], [-8.056, 9.398, -16.329], [-4.989, 8.233, -16.586], [0.928, 2.057, -16.403], [-1.974, 3.004, -16.221], [-7.4, 13.564, -16.011], [1.923, 4.254, -15.1], [-9.277, 11.585, -14.963], [-6.36, 9.325, -14.412], [-2.688, 7.731, -15.002], [-4.046, 5.084, -14.396], [-0.672, 5.604, -14.92], [-3.756, 10.608, -14.376], [0.185, 0.5, -13.992], [0.05, 3.171, -14.001], [-7.027, 11.505, -13.977], [-4.918, 7.657, -13.765], [-9.222, 13.579, -12.968], [-1.836, 4.457, -12.882], [-9.326, 9.762, -12.923], [-1.896, 6.931, -12.839], [-1.878, 1.75, -12.671], [-5.803, 5.799, -11.842], [-5.702, 9.658, -11.908], [-11.341, 11.597, -11.717], [0.111, 3.734, -11.701], [0.126, 7.676, -11.727], [-3.834, 11.573, -11.728], [-7.701, 11.623, -11.61], [-3.8, 7.633, -11.551], [0.033, 1.895, -10.231], [0.044, 5.713, -10.329], [-7.709, 13.567, -10.279], [-7.819, 9.633, -10.245], [-3.79, 5.671, -10.13], [-3.855, 9.732, -10.002], [-1.917, 1.914, -8.88], [-1.838, 5.746, -8.87], [1.938, 1.947, -8.855], [-5.858, 9.615, -8.826], [-5.835, 13.485, -8.845], [-1.879, 9.612, -8.76], [-1.897, 3.826, -7.502], [1.922, 3.859, -7.49], [-9.618, 11.565, -7.49], [-1.91, 7.654, -7.478], [-5.782, 7.704, -7.46], [-5.797, 11.554, -7.491], [-7.714, 7.692, -6.12], [-7.707, 11.54, -6.116], [-3.824, 3.847, -6.129], [-3.841, 7.693, -6.12], [-11.543, 11.544, -6.125], [0.008, 3.845, -6.119], [-7.693, 9.616, -4.76], [-7.693, 13.462, -4.76], [-3.846, 5.77, -4.76], [-3.846, 9.616, -4.76], [0.0, 1.923, -4.76], [0.0, 5.77, -4.76], [-5.77, 5.77, -3.4], [-5.77, 9.616, -3.4], [-1.923, 1.923, -3.4], [-1.923, 5.77, -3.4], [-9.616, 9.616, -3.4], [-9.616, 13.462, -3.4], [-5.77, 7.693, -2.04], [-5.77, 11.539, -2.04], [-1.923, 3.846, -2.04], [-1.923, 7.693, -2.04], [-9.616, 11.539, -2.04], [1.923, 3.846, -2.04], [-3.846, 3.846, -0.68], [-3.846, 7.693, -0.68], [-11.539, 11.539, -0.68], [0.0, 3.846, -0.68], [-7.693, 7.693, -0.68], [-7.693, 11.539, -0.68], [-3.846, 5.77, 0.68], [-3.846, 9.616, 0.68], [0.0, 1.923, 0.68], [0.0, 5.77, 0.68], [-7.693, 9.616, 0.68], [-7.693, 13.462, 0.68], [-1.923, 1.923, 2.04], [-1.923, 5.77, 2.04], [-9.616, 9.616, 2.04], [-9.616, 13.462, 2.04], [-5.77, 5.77, 2.04], [-5.77, 9.616, 2.04], [-1.923, 3.846, 3.4], [-1.923, 7.693, 3.4], [-9.616, 11.539, 3.4], [1.923, 3.846, 3.4], [-5.77, 7.693, 3.4], [-5.77, 11.539, 3.4], [-11.539, 11.539, 4.76], [0.0, 3.846, 4.76], [-7.693, 7.693, 4.76], [-7.693, 11.539, 4.76], [-3.846, 3.846, 4.76], [-3.846, 7.693, 4.76], [0.029, 1.943, 6.101], [-0.02, 5.754, 6.063], [-7.724, 9.612, 6.13], [-7.617, 13.46, 6.145], [-3.947, 5.769, 6.089], [-3.892, 9.628, 6.164], [-1.94, 1.962, 7.388], [-9.548, 13.545, 7.459], [-1.98, 5.699, 7.318], [-5.861, 9.576, 7.504], [-1.958, 9.58, 7.58], [-9.575, 9.608, 7.59], [1.976, 3.958, 8.853], [-1.994, 3.916, 8.789], [-9.546, 11.639, 8.874], [-4.052, 9.011, 9.298], [-1.918, 7.43, 8.802], [-5.8, 11.442, 8.998], [-0.074, 2.308, 9.368], [-5.996, 7.258, 9.807], [-3.998, 5.447, 9.746], [0.134, 5.752, 10.0], [-7.69, 15.188, 10.226], [-7.74, 11.654, 10.514], [-4.273, 11.252, 10.932], [-9.48, 9.682, 10.774], [-1.834, 4.177, 11.097], [-6.328, 9.453, 11.695], [-10.072, 12.813, 11.348], [-2.123, 6.882, 11.06], [-2.48, 9.365, 11.994], [-4.451, 7.5, 11.829], [0.34, 3.384, 11.892], [-7.911, 13.596, 11.872], [-4.005, 3.888, 12.1], [-0.623, 0.784, 12.875], [0.005, 5.469, 13.505], [-2.999, 6.047, 13.54], [-5.124, 11.783, 13.671], [-4.135, 9.004, 13.971], [-8.548, 11.578, 13.473], [-5.938, 7.129, 14.451], [1.786, 2.46, 13.577], [-6.956, 9.662, 14.317], [-1.842, 3.316, 13.348], [-1.196, 8.154, 14.222], [-6.936, 13.829, 14.046], [-8.629, 14.068, 16.051], [-9.207, 10.103, 16.328], [-0.084, 3.092, 15.312], [-2.579, 8.296, 16.408], [-3.018, 3.661, 15.905], [-5.344, 9.739, 16.309], [-10.643, 12.199, 15.257], [-6.972, 11.781, 15.953], [2.001, 4.958, 15.273], [-4.176, 6.031, 16.08], [-1.455, 5.98, 15.876], [-3.813, 11.921, 16.274], [-8.334, 12.154, 18.487], [-5.207, 11.78, 18.831], [-0.211, 1.25, 17.871], [-2.888, 5.89, 18.444], [0.333, 4.916, 17.784], [-5.934, 7.156, 18.14], [-6.848, 14.296, 18.76], [-7.096, 9.758, 18.231], [1.928, 2.994, 18.731], [-0.552, 7.431, 18.208], [-1.846, 3.384, 18.582], [-4.258, 9.168, 18.696]]}}, {"contact_face": "(100)", "contact_strains_percent": [-6.0, -6.0], "area_angstrom2": 74.0, "formula": "Cu31Sc37Si94", "electron_barrier_eV": 0.16, "hole_barrier_eV": 0.96, "interface_energy_J_per_m2": -0.95, "k_mesh": [4, 4, 1], "largest_force_eV_per_angstrom": 0.104, "relaxation_settled": true, "thickest_mixed_layer_angstrom": 5.8, "contact_atoms": 68, "contact_atoms_over_3.6_angstrom_from_the_semiconductors": 22, "structure_from_the_learned_potential": {"lattice_angstrom": [[3.846, 7.693, 0.0], [-7.693, 3.846, 0.0], [0.724, -3.553, 40.219]], "species": ["Cu", "Cu", "Si", "Si", "Si", "Cu", "Cu", "Cu", "Si", "Cu", "Cu", "Sc", "Sc", "Sc", "Si", "Sc", "Sc", "Si", "Si", "Si", "Si", "Si", "Si", "Si", "Si", "Si", "Si", "Si", "Si", "Si", "Si", "Si", "Si", "Si", "Si", "Si", "Si", "Si", "Si", "Si", "Si", "Si", "Si", "Si", "Si", "Si", "Si", "Si", "Si", "Si", "Si", "Si", "Si", "Si", "Si", "Si", "Si", "Si", "Si", "Si", "Si", "Si", "Si", "Si", "Si", "Si", "Si", "Si", "Si", "Si", "Si", "Si", "Si", "Si", "Si", "Si", "Si", "Si", "Si", "Si", "Si", "Si", "Si", "Si", "Si", "Si", "Si", "Si", "Si", "Si", "Si", "Si", "Si", "Si", "Si", "Si", "Sc", "Sc", "Si", "Si", "Si", "Si", "Sc", "Sc", "Si", "Si", "Sc", "Sc", "Sc", "Si", "Si", "Cu", "Cu", "Cu", "Cu", "Sc", "Cu", "Cu", "Si", "Si", "Cu", "Cu", "Sc", "Sc", "Sc", "Sc", "Sc", "Sc", "Sc", "Sc", "Cu", "Cu", "Cu", "Cu", "Cu", "Cu", "Cu", "Cu", "Sc", "Sc", "Sc", "Sc", "Sc", "Sc", "Sc", "Sc", "Cu", "Cu", "Cu", "Cu", "Cu", "Cu", "Cu", "Cu", "Sc", "Sc", "Sc", "Sc", "Sc", "Sc", "Sc", "Sc"], "cartesian_positions_angstrom": [[-4.063, 7.477, -13.34], [-1.522, 8.56, -13.487], [-5.967, 3.337, -13.665], [2.198, 5.668, -13.148], [-2.586, 1.803, -13.235], [-3.817, 3.81, -12.999], [-0.36, 2.617, -12.574], [-0.005, 5.237, -12.457], [-2.031, 6.133, -13.284], [-5.861, 5.62, -12.97], [-3.419, 9.723, -12.259], [1.945, 3.829, -10.975], [-1.989, 3.974, -10.93], [1.943, 7.656, -11.243], [-3.876, 1.911, -10.507], [-1.932, 7.565, -10.84], [-5.806, 3.891, -10.783], [-0.099, 1.925, -10.314], [-3.9, 5.784, -11.661], [0.086, 5.789, -10.179], [-3.755, 9.54, -10.042], [-2.04, 1.897, -8.921], [-1.826, 5.766, -8.811], [-5.889, 5.811, -8.878], [1.966, 5.787, -8.778], [-1.773, 9.611, -8.757], [1.913, 7.731, -7.471], [-1.936, 3.82, -7.515], [-5.767, 3.89, -7.491], [-1.9, 7.672, -7.442], [1.903, 3.834, -7.464], [0.015, 7.689, -6.098], [-3.847, 3.86, -6.133], [-3.853, 7.687, -6.123], [-7.693, 3.851, -6.13], [-0.022, 3.84, -6.124], [0.0, 9.616, -4.76], [-3.846, 5.77, -4.76], [-3.846, 9.616, -4.76], [0.0, 1.923, -4.76], [0.0, 5.77, -4.76], [1.923, 5.77, -3.4], [-1.923, 1.923, -3.4], [-1.923, 5.77, -3.4], [-1.923, 9.616, -3.4], [-5.77, 5.77, -3.4], [1.923, 7.693, -2.04], [-1.923, 3.846, -2.04], [-1.923, 7.693, -2.04], [-5.77, 3.846, -2.04], [-5.77, 7.693, -2.04], [-3.846, 7.693, -0.68], [-7.693, 3.846, -0.68], [0.0, 3.846, -0.68], [0.0, 7.693, -0.68], [-3.846, 3.846, -0.68], [-3.846, 9.616, 0.68], [0.0, 1.923, 0.68], [0.0, 5.77, 0.68], [0.0, 9.616, 0.68], [-3.846, 5.77, 0.68], [-1.923, 5.77, 2.04], [-1.923, 9.616, 2.04], [-5.77, 5.77, 2.04], [1.923, 5.77, 2.04], [-1.923, 1.923, 2.04], [-1.923, 7.693, 3.4], [-5.77, 3.846, 3.4], [-5.77, 7.693, 3.4], [1.923, 7.693, 3.4], [-1.923, 3.846, 3.4], [0.0, 3.846, 4.76], [0.0, 7.693, 4.76], [-3.846, 3.846, 4.76], [-3.846, 7.693, 4.76], [-3.846, 11.539, 4.76], [0.0, 5.764, 6.099], [-0.009, 9.623, 6.133], [-3.846, 5.777, 6.117], [-3.831, 9.606, 6.126], [-0.024, 1.922, 6.135], [1.919, 5.737, 7.441], [-1.909, 5.798, 7.456], [-5.776, 5.773, 7.471], [-1.953, 1.932, 7.503], [-1.918, 9.614, 7.521], [1.86, 7.635, 8.775], [-1.906, 3.906, 8.834], [-5.721, 3.872, 8.854], [1.876, 3.838, 8.848], [-1.889, 7.684, 8.87], [3.785, 7.703, 10.096], [-3.869, 7.612, 10.201], [-3.804, 3.92, 10.28], [0.05, 7.489, 10.268], [-0.037, 3.979, 10.322], [-1.98, 5.829, 11.162], [-5.719, 5.764, 11.049], [-0.825, 1.92, 11.267], [-3.262, 1.882, 11.236], [-3.782, 9.604, 11.288], [-1.765, 9.577, 12.383], [-3.919, 3.912, 13.28], [-0.072, 7.602, 13.092], [1.966, 5.84, 14.217], [-1.898, 1.941, 13.397], [-3.839, 7.794, 13.333], [0.109, 3.96, 13.098], [0.095, -0.095, 13.211], [-1.987, 5.749, 14.007], [-5.826, 5.888, 13.795], [-1.469, 9.755, 14.638], [-1.552, 3.626, 15.16], [-3.697, 9.648, 15.578], [-1.863, 7.609, 15.619], [1.152, 8.409, 15.683], [-0.216, 1.617, 15.25], [-0.053, 5.786, 15.444], [-6.005, 4.125, 15.648], [2.014, 5.911, 16.729], [-3.74, 3.547, 16.075], [-4.11, 6.026, 15.464], [-2.178, 5.471, 17.031], [-1.657, 2.788, 17.948], [1.243, 3.45, 16.261], [-5.119, 5.087, 18.158], [-5.123, 1.956, 17.422], [0.13, 6.827, 18.252], [-0.281, 0.044, 17.798], [-3.771, 8.09, 17.954], [-1.479, 8.211, 19.716], [0.057, 4.429, 19.512], [2.249, 5.822, 19.575], [-5.381, 7.169, 19.891], [-3.803, 3.239, 19.533], [-2.595, 0.97, 19.696], [0.32, 1.928, 19.679], [-6.367, 2.821, 19.723], [-2.596, 5.78, 20.144], [-1.631, 3.013, 21.241], [1.132, 3.908, 22.323], [-5.385, 4.833, 21.412], [-4.437, 1.885, 21.749], [0.244, 6.663, 21.418], [-0.623, -0.003, 21.279], [-3.571, 8.549, 21.423], [-1.844, 7.81, 23.406], [-1.741, 5.41, 22.688], [2.583, 6.028, 23.311], [-4.259, 6.617, 23.099], [-3.736, 3.981, 23.276], [-2.301, 0.842, 23.116], [0.355, 1.527, 23.296], [-6.464, 2.807, 23.206], [-2.903, 5.849, 25.105], [-1.36, 3.298, 24.316], [1.325, 3.563, 25.622], [-5.671, 4.26, 25.266], [-3.98, 1.767, 24.95], [0.306, 6.359, 24.624], [-0.92, 0.318, 25.428], [-3.478, 8.92, 25.402]]}, "structure_relaxed_in_r2scan": {"lattice_angstrom": [[3.846, 7.693, 0.0], [-7.693, 3.846, 0.0], [0.741, -3.581, 40.28]], "species": ["Cu", "Cu", "Si", "Si", "Si", "Cu", "Cu", "Cu", "Si", "Cu", "Cu", "Sc", "Sc", "Sc", "Si", "Sc", "Sc", "Si", "Si", "Si", "Si", "Si", "Si", "Si", "Si", "Si", "Si", "Si", "Si", "Si", "Si", "Si", "Si", "Si", "Si", "Si", "Si", "Si", "Si", "Si", "Si", "Si", "Si", "Si", "Si", "Si", "Si", "Si", "Si", "Si", "Si", "Si", "Si", "Si", "Si", "Si", "Si", "Si", "Si", "Si", "Si", "Si", "Si", "Si", "Si", "Si", "Si", "Si", "Si", "Si", "Si", "Si", "Si", "Si", "Si", "Si", "Si", "Si", "Si", "Si", "Si", "Si", "Si", "Si", "Si", "Si", "Si", "Si", "Si", "Si", "Si", "Si", "Si", "Si", "Si", "Si", "Sc", "Sc", "Si", "Si", "Si", "Si", "Sc", "Sc", "Si", "Si", "Sc", "Sc", "Sc", "Si", "Si", "Cu", "Cu", "Cu", "Cu", "Sc", "Cu", "Cu", "Si", "Si", "Cu", "Cu", "Sc", "Sc", "Sc", "Sc", "Sc", "Sc", "Sc", "Sc", "Cu", "Cu", "Cu", "Cu", "Cu", "Cu", "Cu", "Cu", "Sc", "Sc", "Sc", "Sc", "Sc", "Sc", "Sc", "Sc", "Cu", "Cu", "Cu", "Cu", "Cu", "Cu", "Cu", "Cu", "Sc", "Sc", "Sc", "Sc", "Sc", "Sc", "Sc", "Sc"], "cartesian_positions_angstrom": [[-4.274, 7.423, -13.585], [-0.992, 9.073, -12.762], [-6.145, 3.384, -13.648], [2.166, 5.687, -13.195], [-2.464, 1.84, -13.285], [-3.972, 3.661, -12.949], [-0.359, 2.71, -12.597], [-0.067, 5.388, -12.42], [-1.927, 7.071, -13.458], [-5.885, 5.574, -12.967], [-3.44, 9.528, -12.298], [1.946, 3.748, -11.088], [-1.989, 3.933, -10.839], [1.904, 7.638, -11.264], [-3.926, 1.906, -10.506], [-2.016, 7.455, -10.712], [-5.866, 3.836, -10.775], [-0.09, 1.868, -10.352], [-3.671, 5.741, -12.08], [0.079, 5.769, -10.132], [-3.807, 9.471, -10.062], [-2.04, 1.853, -8.928], [-1.865, 5.708, -8.75], [-5.81, 5.815, -8.916], [1.958, 5.751, -8.762], [-1.816, 9.593, -8.764], [1.921, 7.701, -7.465], [-1.946, 3.765, -7.494], [-5.774, 3.905, -7.512], [-1.898, 7.645, -7.438], [1.898, 3.801, -7.458], [0.015, 7.693, -6.096], [-3.859, 3.853, -6.136], [-3.855, 7.684, -6.123], [-7.682, 3.854, -6.13], [-0.024, 3.828, -6.118], [0.0, 9.616, -4.76], [-3.846, 5.77, -4.76], [-3.846, 9.616, -4.76], [0.0, 1.923, -4.76], [0.0, 5.77, -4.76], [1.923, 5.77, -3.4], [-1.923, 1.923, -3.4], [-1.923, 5.77, -3.4], [-1.923, 9.616, -3.4], [-5.77, 5.77, -3.4], [1.923, 7.693, -2.04], [-1.923, 3.846, -2.04], [-1.923, 7.693, -2.04], [-5.77, 3.846, -2.04], [-5.77, 7.693, -2.04], [-3.846, 7.693, -0.68], [-7.693, 3.846, -0.68], [0.0, 3.846, -0.68], [0.0, 7.693, -0.68], [-3.846, 3.846, -0.68], [-3.846, 9.616, 0.68], [0.0, 1.923, 0.68], [0.0, 5.77, 0.68], [0.0, 9.616, 0.68], [-3.846, 5.77, 0.68], [-1.923, 5.77, 2.04], [-1.923, 9.616, 2.04], [-5.77, 5.77, 2.04], [1.923, 5.77, 2.04], [-1.923, 1.923, 2.04], [-1.923, 7.693, 3.4], [-5.77, 3.846, 3.4], [-5.77, 7.693, 3.4], [1.923, 7.693, 3.4], [-1.923, 3.846, 3.4], [0.0, 3.846, 4.76], [0.0, 7.693, 4.76], [-3.846, 3.846, 4.76], [-3.846, 7.693, 4.76], [-3.846, 11.539, 4.76], [-0.005, 5.766, 6.106], [-0.005, 9.624, 6.126], [-3.843, 5.776, 6.124], [-3.839, 9.61, 6.121], [-0.02, 1.919, 6.13], [1.92, 5.752, 7.447], [-1.912, 5.796, 7.473], [-5.776, 5.768, 7.476], [-1.944, 1.929, 7.496], [-1.924, 9.618, 7.501], [1.872, 7.653, 8.797], [-1.891, 3.88, 8.834], [-5.711, 3.85, 8.855], [1.887, 3.848, 8.834], [-1.883, 7.708, 8.863], [3.794, 7.699, 10.133], [-3.864, 7.638, 10.198], [-3.79, 3.904, 10.284], [0.043, 7.511, 10.277], [-0.019, 3.995, 10.315], [-1.975, 5.855, 11.181], [-5.718, 5.763, 11.013], [-0.823, 1.938, 11.31], [-3.239, 1.888, 11.267], [-3.971, 9.6, 11.335], [-1.841, 9.554, 12.351], [-3.916, 3.85, 13.247], [-0.07, 7.661, 13.091], [1.988, 5.823, 14.286], [-1.873, 1.947, 13.465], [-3.85, 7.782, 13.358], [0.13, 3.985, 13.07], [0.099, -0.111, 13.241], [-1.985, 5.75, 13.976], [-5.826, 5.859, 13.709], [-1.528, 9.762, 14.607], [-1.509, 3.642, 15.132], [-3.694, 9.581, 15.646], [-1.848, 7.613, 15.577], [1.127, 8.374, 15.705], [-0.204, 1.604, 15.297], [-0.07, 5.794, 15.454], [-5.977, 4.104, 15.66], [2.011, 5.882, 16.792], [-3.711, 3.494, 16.035], [-4.147, 5.948, 15.413], [-2.25, 5.505, 16.99], [-1.595, 2.829, 17.874], [1.313, 3.458, 16.122], [-5.105, 5.072, 18.17], [-5.177, 1.962, 17.405], [0.061, 6.787, 18.269], [-0.246, 0.056, 17.752], [-3.796, 8.062, 18.006], [-1.473, 8.259, 19.716], [0.301, 4.383, 19.376], [2.341, 5.911, 19.499], [-5.309, 7.162, 20.114], [-3.744, 3.254, 19.472], [-2.588, 0.998, 19.519], [0.405, 1.919, 19.552], [-6.375, 2.876, 19.734], [-2.672, 5.872, 20.155], [-1.423, 3.209, 21.037], [1.312, 3.798, 22.6], [-5.433, 4.774, 21.412], [-4.227, 1.873, 21.696], [0.274, 6.5, 21.411], [-0.724, 0.13, 21.201], [-3.561, 8.706, 21.455], [-1.774, 7.788, 23.304], [-1.696, 5.379, 22.704], [2.636, 6.304, 23.359], [-3.955, 6.496, 22.788], [-3.882, 3.991, 23.396], [-2.356, 0.778, 23.299], [0.204, 1.293, 23.442], [-6.321, 2.791, 23.139], [-2.933, 5.844, 25.095], [-1.436, 3.222, 24.12], [1.288, 3.579, 25.726], [-5.852, 4.222, 25.376], [-4.164, 1.747, 24.925], [0.314, 6.344, 24.725], [-1.1, 0.783, 25.958], [-3.551, 8.936, 25.25]]}}], "notes_on_the_results": {"notes": ["at electron barriers under 0.11 eV the Fermi level is inside r²SCAN's own conduction band, whose electrons may hold the barrier up", "in all of its cells the two crystals have mixed, so the interface isn't abrupt: the barrier there is that of the mixed layer found, and not of the contact's own crystal and face, and the interface energy includes the heat of that reaction, as far as this thin cell and short search let it go", "the search could add or remove atoms at the chemical potentials given, as if from a reservoir, and the interface energy includes what that gained; had the two crystals been their only source, with pure elements left over, the same cells would give −0.70 J/m², or less if those elements reacted in turn", "in cell 2 the thin contact has sheared, changed its structure or lost its order, as most atoms in its middle have left its crystal's sites, and the interface energy includes what that gained"]}, "run_times": ["structure search with the learned potential PET-MAD, 6 runs (114 to 179 atoms): 509 to 1,052 s each on 16 vCPUs (AMD EPYC, Intel Xeon).", "r²SCAN relaxation in our DFT code, 3 runs (114 to 179 atoms): 49 to 265 s each on 16 vCPUs (AMD EPYC).", "r²SCAN single point in our DFT code (114 atoms): 695 s on 16 vCPUs (Intel Xeon).", "r²SCAN single point in our DFT code, 2 runs (162 to 179 atoms): 179 to 201 s each on 16 vCPUs (AMD EPYC)."]}